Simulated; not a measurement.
{"formula": "Zr6TiZn5", "space_group": "Cmmm", "property": "relaxed structure and formation energy", "method": {"name": "r²SCAN", "program": "dft", "known_error": "On alloys and other crystals with few anions or none in our tests, it missed measured formation enthalpies by 0.05 eV per atom and volumes by 1.5% on average. Its competing phases and elements may have used any of our builds. Put on one zero, their energies agreed within 0.13 meV per atom in nine of ten, but about one magnetic run in fifty ended in another state."}, "notes": ["A learned potential took the relaxation's first steps, and DFT finished it. No distortion of lower symmetry was looked for, except any that an order of spins or orbitals brings, so the crystal may be unstable against one.", "The hull is built from a list of measured and predicted phases of these elements, in the same method. Most of those were relaxed by a learned potential and then loosely by DFT, which in a few left the potential's cell as it was.", "In our tests the cohesive energies of 22 transition metals missed by 0.4 eV per atom on average, and a compound carries its elements' errors in proportion.", "The states at the Fermi level are averaged over about 0.1 eV.", "A label such as Zr1 counts that element's sites, in the structure's order.", "The formation energy is relative to ω-Zr (lower in r²SCAN than its usual form), ω-Ti (lower in r²SCAN than its usual form) and hcp Zn.", "Our list of phases has no other structure of this formula, so none was compared.", "r²SCAN can give a metal moments that are too large, or that the real one lacks, and can choose the wrong order."], "structure": {"cell": {"a": 4.732, "b": 14.204, "c": 6.719}, "sites": [["Zr", "4k", 0, 0, 0.2574], ["Zr", "8n", 0, 0.3304, 0.2497], ["Ti", "2b", 0.5, 0, 0], ["Zn", "2c", 0.5, 0, 0.5], ["Zn", "4i", 0, 0.1585, 0], ["Zn", "4j", 0, 0.1665, 0.5]], "relaxed_in": "r²SCAN", "before_relaxation": {"source": "a calculated one from the Alexandria database", "space_group": "Cmmm", "cell": {"a": 4.755, "b": 14.267, "c": 6.73}, "sites": [["Zr", "4k", 0, 0, 0.2557], ["Zr", "8n", 0, 0.3311, 0.2495], ["Ti", "2b", 0.5, 0, 0], ["Zn", "2c", 0.5, 0, 0.5], ["Zn", "4i", 0, 0.1599, 0], ["Zn", "4j", 0, 0.1668, 0.5]]}}, "values": {"formation_energy_eV_per_atom": -0.248, "energy_above_hull_meV_per_atom": 21, "cohesive_energy_eV_per_atom": 4.1, "band_gap_eV": 0.0, "states_at_fermi_level_per_eV_per_atom": 0.59, "unenhanced_sommerfeld_coefficient_mJ_per_K2_per_mol_of_atoms": 1.38, "density_g_per_cm3": 6.78, "volume_Å3_per_atom": 18.81, "magnetic_order": "antiferromagnetic", "kind_of_order_is_decided_in_this_method": true, "net_moment_μB_per_formula_unit": 0.0, "dimensions_of_bonding": 3, "is_polar": false, "nearest_neighbours_Å": {"Zr–Zn": 2.84, "Zr–Ti": 2.93}, "neighbours": {"Zr1": "6 Zn (2 at 2.84 and 4 at 2.87 Å), 2 Ti at 2.93 Å and 6 Zr (1 at 3.26, 4 at 3.38 and 1 at 3.46 Å)", "Zr2": "7 Zn at 2.87 to 2.96 Å, 1 Ti at 2.94 Å and 6 Zr (2 at 3.29, 2 at 3.36 and 2 at 3.38 Å)", "Ti": "8 Zr (4 at 2.93 and 4 at 2.94 Å) and 6 Zn (4 at 3.27 and 2 at 3.36 Å)", "Zn1": "8 Zr (4 at 2.87 and 4 at 2.94 Å), 4 Zn at 3.35 Å and 2 Ti at 3.36 Å", "Zn2": "8 Zr (2 at 2.84, 4 at 2.90 and 2 at 2.96 Å) and 2 Ti at 3.27 Å", "Zn3": "8 Zr (4 at 2.87 and 4 at 2.90 Å) [cube]"}, "lowest_mixture_of_other_formulas": [{"formula": "ZrZn", "space_group": "Pm-3m", "share_of_atoms": 0.833, "formation_energy_eV_per_atom": -0.322, "structure_is_from": "the Materials Project"}, {"formula": "Ti", "share_of_atoms": 0.083}, {"formula": "Zr", "share_of_atoms": 0.083}], "energy_above_that_mixture_meV_per_atom": 21}, "run_times": {"relaxation_and_ground_state": ["The learned potential PET-MAD, first guess at the structure, which DFT may not use (12 atoms): 11 s on 4 vCPUs (AMD EPYC).", "r²SCAN single point, 2 runs (12 atoms): 13 s (192 k-points, light settings) and 20 s (48 k-points, spin-polarised) on 4 vCPUs (AMD EPYC).", "r²SCAN single point, 8 runs (spin-polarised): from 10 s (12 atoms, 192 k-points, light settings) to 32 s (24 atoms, 192 k-points) on 16 vCPUs (AMD EPYC), summing to 2.8 min.", "r²SCAN relaxation, 2 runs (spin-polarised): 20 s (12 atoms, 162 k-points, 5 steps) and 37 s (24 atoms, 192 k-points, 4 steps) on 16 vCPUs (AMD EPYC).", "r²SCAN single point with band energies (24 atoms, 192 k-points, bands at 119 k-points, spin-polarised): 87 s on 16 vCPUs (AMD EPYC).", "Together these used 87 vCPU-minutes."]}}